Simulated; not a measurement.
{"formula": "TaV5Pt2", "space_group": "P-4m2", "property": "relaxed structure and formation energy", "method": {"name": "r²SCAN", "program": "our DFT code", "known_error": "On magnetic metals in our tests, it missed measured formation enthalpies by 0.08 eV per atom and volumes by 2% on average. Its competing phases and elements may have used any of our builds. Put on one zero, their energies agreed within 0.13 meV per atom in nine of ten, but about one magnetic run in fifty ended in another state."}, "notes": ["A learned potential took the relaxation's first steps, and DFT finished it. No distortion of lower symmetry was looked for, except any that an order of spins or orbitals brings, so the crystal may be unstable against one.", "The values with spin–orbit coupling rest on a further run, with no atom moved and the spins started along c. All the others leave it out. In our tests on six compounds, our DFT code and VASP differed by 0.01 eV per atom on average in the coupling's effect on the formation energy.", "The hull is built from a list of measured and predicted phases of these elements, in the same method. Most of those were relaxed by a learned potential and then loosely by DFT, which in a few left the potential's cell as it was.", "In our tests the cohesive energies of 22 transition metals missed by 0.4 eV per atom on average, and a compound carries its elements' errors in proportion.", "The states at the Fermi level are averaged over about 0.1 eV.", "A label such as V1 counts that element's sites, in the structure's order.", "The formation energy is relative to bcc Ta, bcc V and fcc Pt.", "Our list of phases has no other structure of this formula, so none was compared.", "r²SCAN can give a metal moments that are too large, or that the real one lacks, and can choose the wrong order."], "structure": {"cell": {"a": 4.854, "c": 4.917}, "sites": [["Ta", "1a", 0, 0, 0], ["V", "1d", 0, 0, 0.5], ["V", "4k", 0.2489, 0.5, 0.2565], ["Pt", "2g", 0, 0.5, 0.7475]], "relaxed_in": "r²SCAN", "before_relaxation": {"source": "a calculated one from the Open Quantum Materials Database", "space_group": "P-4m2", "cell": {"a": 4.835, "c": 4.913}, "sites": [["Ta", "1a", 0, 0, 0], ["V", "1d", 0, 0, 0.5], ["V", "4k", 0.2505, 0.5, 0.2544], ["Pt", "2g", 0, 0.5, 0.7448]]}}, "values": {"formation_energy_eV_per_atom": -0.476, "energy_above_hull_meV_per_atom": 10, "cohesive_energy_eV_per_atom": 5.81, "band_gap_eV": 0.0, "states_at_fermi_level_per_eV_per_atom": 0.89, "unenhanced_sommerfeld_coefficient_mJ_per_K2_per_mol_of_atoms": 2.09, "density_g_per_cm3": 11.84, "volume_Å3_per_atom": 14.48, "magnetic_order": "antiferromagnetic", "kind_of_order_is_decided_in_this_method": true, "net_moment_μB_per_formula_unit": 0.0, "formation_energy_with_spin_orbit_eV_per_atom": -0.488, "band_gap_with_spin_orbit_eV": 0.0, "states_at_fermi_level_with_spin_orbit_per_eV_per_atom": 0.92, "dimensions_of_bonding": 3, "is_polar": false, "nearest_neighbours_Å": {"V–V": 2.42, "Ta–V": 2.46, "V–Pt": 2.7}, "neighbours": {"Ta": "10 V (2 at 2.46 and 8 at 2.99 Å) and 4 Pt at 2.73 Å", "V1": "2 Ta at 2.46 Å (180° apart), 4 Pt at 2.71 Å and 8 V at 2.96 Å", "V2": "8 V (2 at 2.42 to 2.44 and 6 at 2.95 to 3.06 Å), 4 Pt (1 at 2.70, 2 at 2.72 and 1 at 2.78 Å) and 2 Ta at 2.99 Å", "Pt": "10 V at 2.70 to 2.78 Å and 2 Ta at 2.73 Å [icosahedron]"}, "lowest_mixture_of_other_formulas": [{"formula": "V3Pt", "space_group": "Pm-3n", "share_of_atoms": 0.833, "formation_energy_eV_per_atom": -0.492, "structure_is_from": "the Materials Project"}, {"formula": "Ta3Pt", "space_group": "Pm-3n", "share_of_atoms": 0.167, "formation_energy_eV_per_atom": -0.46, "structure_is_by_analogy": true}], "energy_above_that_mixture_meV_per_atom": 10}, "run_times": {"relaxation_and_ground_state": ["The learned potential PET-OMat, first guess at the structure, which DFT may not use (8 atoms): 12 s on 4 vCPUs (AMD EPYC).", "Our DFT code, r²SCAN single point, 11 runs (8 atoms): from 12 s (360 k-points, light settings) to 46 s (700 k-points, spin-polarised) on 4 vCPUs (AMD EPYC), summing to 4.9 min.", "Our DFT code, r²SCAN single point, 8 runs (spin-polarised): from 14 s (8 atoms, 360 k-points, light settings) to 61 s (16 atoms, 200 k-points, light settings) on 16 vCPUs (AMD EPYC), summing to 4.0 min.", "Our DFT code, r²SCAN relaxation, 4 runs (8 atoms, 320 k-points, spin-polarised): from 15 s (5 steps) to 23 s (6 steps) on 16 vCPUs (AMD EPYC), summing to 76 s.", "Our DFT code, r²SCAN single point, 2 runs (16 atoms, spin-polarised, light settings): 62 s (200 k-points) and 88 s (180 k-points) on 16 vCPUs (AMD EPYC).", "Our DFT code, r²SCAN single point, 2 runs (16 atoms, 196 k-points, spin-polarised, light settings): 3.2 to 3.5 min each on 4 vCPUs (AMD EPYC).", "Our DFT code, r²SCAN single point with band energies (8 atoms, 700 k-points, bands at 497 k-points, spin-polarised): 50 s on 16 vCPUs (AMD EPYC).", "Our DFT code, r²SCAN single point with density of states (8 atoms, 216 k-points, 1,728-point k-mesh for the density of states, spin-polarised): 30 s on 16 vCPUs (AMD EPYC).", "Our DFT code, r²SCAN+SOC single point with density of states (8 atoms, 216 k-points, 1,728-point k-mesh for the density of states): 75 s on 16 vCPUs (AMD EPYC).", "Together these used 3.5 vCPU-hours."]}}